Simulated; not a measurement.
{"formula": "RhPd6Pt12", "space_group": "R-3", "property": "plasma frequency and Fermi velocity", "method": {"name": "r²SCAN", "program": "The DFT code and BoltzTraP2 26.3.1", "known_error": "In our tests on 28 metals, its plasma frequencies missed the measured ones by 13% in the median and were mostly too high, most of all in the magnets Fe and FeSn, at 1.7 and 2.6 times the measured."}, "notes": ["These are the figures of the magnetic order that is given, and can change much with that order.", "The remaining notes are on the crystal's structure and ground state.", "The magnetic orders were compared without spin–orbit coupling, which is strong on Rh, and can change which is lowest.", "r²SCAN can give a metal moments that are too large, or that the real one lacks, and can choose the wrong order."], "caution": "Some of these results are doubtful; see the notes after them.", "values": {"plasma_frequency_eV": null, "rms_fermi_velocity_1e5_m_per_s": null, "resistivity_times_mean_free_path_1e-16_ohm_m2": null, "spin_polarisation_of_current_percent": null}, "structure": {"cell": {"a": 12.102, "c": 6.797}, "sites": [["Rh", "3a", 0, 0, 0], ["Pd", "18f", 0.0168, 0.1394, 0.6669], ["Pt", "18f", 0.0349, 0.2806, 0.3294], ["Pt", "18f", 0.0718, 0.5615, 0.6676]], "relaxed_in": "r²SCAN", "starting_structure": "a calculated one from the Alexandria database"}, "ground_state": {"method": "r²SCAN", "program": "dft", "energy_above_hull_meV_per_atom": 14, "magnetic_order": "ferromagnetic"}, "notes_on_the_results": {"notes": ["The sums over the Fermi surface are at 300 K, without spin–orbit coupling. The plasma frequency is Drude's, unscreened. All electrons are taken to have one mean free path λ, which isn't calculated. Correlations that make electrons heavier are left out. The figures below failed a check, so they are only a guide, and aren't given as values.", "The plasma frequency is 4.37 eV in the ab plane and 4.13 along c, with a root mean square of 4.29. The root-mean-square velocity is 2.79 × 10⁵ m/s.", "The resistivity times λ is 8.46 × 10⁻¹⁶ Ω m² in the ab plane and 8.87 along c, with a harmonic mean of 8.59.", "The mean plasma frequency is 3.09 eV for the majority spin and 2.98 eV for the minority spin, which add in squares. In these sums the two spins have 0.56 and 0.81 states per eV and atom, with root-mean-square velocities of 3.13 and 2.52 × 10⁵ m/s. With one relaxation time, the current's spin polarisation is 3%, in favour of the majority spin.", "These figures aren't quite converged: between the two densest k-meshes that were used, the lowest, the middle and the highest plasma frequency differ by 0.23, 0.24 and 0.24 eV, and their root mean square by 6%.", "These figures fail our check of the slopes at some points, where the interpolated ones are about 9% too shallow."]}, "run_times": {"this_property": ["r²SCAN single point with band energies, 63 runs (19 atoms, 320 k-points, spin-polarised): from 27 s (bands at 50 k-points) to 4.1 min (bands at 177 k-points) on 16 vCPUs, summing to 2.2 h.", "BoltzTraP2, band interpolation and Boltzmann transport, 5 runs (19 atoms): from 8 s (37 bands, 50 irreducible k-points) to 62 s (37 bands, 2,754 irreducible k-points) on 4 vCPUs (Intel Xeon), summing to 2.3 min.", "BoltzTraP2, band interpolation and Boltzmann transport (19 atoms, 38 bands, 8,143 irreducible k-points): 4.0 min on 32 vCPUs (AMD EPYC).", "Together these used 37 vCPU-hours."]}}